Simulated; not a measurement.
{"material": "amorphous Si₇₆La₂₄ oxynitride with 48% N", "family": "silicate glasses and oxynitrides", "design": {"base": "Si", "second": "La", "second_percent": 24, "third": null, "third_percent": 0, "fourth": null, "fourth_percent": 0, "nitrogen": 48}, "nominal_atomic_percent": {"La": 9.54, "N": 28.92, "O": 31.33, "Si": 30.21}, "method": "One cell of this glass, which learned potentials quenched from the melt and DFT then relaxed. One cell's values scatter about the glass's. Springs kept the hot anions from pairing. So fast a quench leaves more disorder than a real glass has, and the composition may really crystallise or unmix. VASP then calculated the cells in r²SCAN+rVV10 at one k-point, without spin. A cell counts as relaxed if no force is over 0.15 eV/Å. A learned potential proposes how the ions follow a strain or a field, and directions in which it slides are pinned. That can leave one cell's modulus a fifth too high. The moduli are Voigt's averages, an upper bound. Neighbours are counted within 1.32 times the cation's usual distance to its three nearest anions, and their means are over the cations. The mean bond length averages each kind of bond's median. The formation energy is from the elements' crystals and molecules, whose runs had their own cutoff and k-meshes, with no correction. The electrons' responses are plain r²SCAN's. The spectrum is of independent electrons on a finer mesh, with the empty bands raised by HSE06's shift. Tauc's line is fitted where α is 30,000 to 200,000 per cm, and no gap is given where it ends well below the cells' lowest transitions. The index is at 633 nm, from ε∞ in a finite field, with that spectrum's dispersion.", "check_against_measurements": {"summary": "Against measurements on dense films and bulk glasses of oxides and oxynitrides, this method's mean error, and its root-mean-square error in a change, were: density 1% low and 5% (45 cases); Young's modulus 18% low and 21% (29 cases); index 1% high and 3% (34 cases); dielectric constant κ 3% low and 37% (76 cases); Tauc gap 13% low and 23% (31 cases, and 1 with no value). Over amorphous materials of all sorts, they were 1% high and 2% for 50 bond lengths, and 1% high and 13% for 53 coordination numbers. No formation energy or thermal conductivity was compared.", "properties": {"density": {"bar": "met", "least_change_taken_as_resolved": "12%"}, "Young's modulus": {"bar": "missed, with an error in a change of 21% (23% among films), against a bar of 11% and 64% for predicting no change", "least_change_taken_as_resolved": "26%"}, "refractive index": {"bar": "missed, with an error in a change of 4.1% among films, against a bar of 3.5% and 19% for predicting no change", "least_change_taken_as_resolved": "7%"}, "dielectric constant κ": {"bar": "missed, with an error in a change of 37% (45% among films), against a bar of 15% and 90% for predicting no change", "least_change_taken_as_resolved": "57%"}, "Tauc gap": {"bar": "missed, with an error in a change of 23%, against a bar of 9% and 39% for predicting no change", "least_change_taken_as_resolved": "26%"}, "mean bond length": {"bar": "missed, with an error in a change of 2.7% among films, against a bar of 2% and 22% for predicting no change", "least_change_taken_as_resolved": "4%"}, "mean coordination number": {"bar": "missed, with an error in a change of 13% (15% among films), against a bar of 10% and 69% for predicting no change", "least_change_taken_as_resolved": "17%"}}}, "atoms_in_the_cell": {"La": 10, "N": 30, "O": 32, "Si": 31}, "density_g_per_cm3": 3.87, "youngs_modulus_gpa": 113.636, "mean_coordination": 4.756, "mean_bond_length_angstrom": 2.02, "formation_energy_ev_per_atom": -2.194, "bulk_modulus_gpa": 88.66, "shear_modulus_gpa": 44.169, "failures": [], "structure_from_the_learned_potential": {"cubic_cell_side_angstrom": 11.122, "positions_angstrom": {"La": [[9.033, 0.708, 8.523], [0.373, 3.623, 10.11], [11.021, 0.919, 2.125], [1.702, 8.394, 6.467], [5.391, 0.259, 0.133], [3.799, 9.065, 3.535], [8.327, 9.407, 5.011], [5.438, 4.541, 1.825], [8.076, 5.482, 10.099], [9.965, 4.935, 6.622]], "N": [[7.017, 9.559, 0.883], [5.415, 3.619, 6.334], [9.407, 2.698, 3.152], [9.262, 0.611, 5.079], [7.129, 1.78, 7.505], [8.329, 7.609, 2.432], [0.932, 3.702, 7.446], [1.074, 6.21, 7.055], [7.232, 1.592, 10.089], [2.871, 4.639, 5.384], [10.587, 9.738, 6.468], [2.309, 2.16, 3.305], [6.74, 7.392, 9.377], [5.363, 9.51, 8.084], [2.546, 1.764, 6.323], [3.573, 5.037, 7.99], [0.885, 4.934, 3.548], [6.173, 10.42, 5.578], [1.502, 1.675, 9.107], [3.049, 7.831, 8.435], [8.323, 9.41, 8.012], [11.044, 8.101, 8.777], [6.251, 6.731, 0.799], [4.619, 2.147, 1.335], [1.572, 5.837, 9.82], [9.55, 10.023, 2.273], [5.091, 5.633, 4.279], [7.928, 3.628, 0.798], [6.258, 4.225, 8.987], [6.864, 1.865, 4.582]], "O": [[8.796, 3.382, 8.886], [10.066, 8.375, 0.162], [9.949, 5.075, 1.775], [9.679, 6.044, 4.189], [5.071, 8.037, 5.683], [5.975, 6.046, 6.954], [1.78, 0.321, 0.326], [1.026, 3.231, 1.263], [1.439, 10.076, 2.508], [4.29, 6.169, 10.302], [7.357, 6.932, 4.899], [4.667, 3.127, 3.812], [7.661, 4.937, 3.038], [1.522, 8.848, 0.07], [0.78, 0.439, 4.681], [2.387, 7.217, 4.25], [5.756, 8.276, 2.966], [8.375, 3.325, 5.68], [9.852, 1.74, 11.07], [0.2, 10.46, 9.724], [3.728, 9.954, 1.335], [4.686, 8.73, 10.466], [10.229, 5.544, 8.95], [3.039, 4.825, 2.605], [7.149, 10.7, 3.302], [9.461, 7.302, 6.726], [3.471, 9.879, 5.994], [7.829, 0.945, 1.378], [10.98, 7.425, 2.427], [3.034, 10.477, 9.356], [4.598, 0.531, 3.663], [11.025, 1.259, 7.031]], "Si": [[9.784, 8.4, 1.808], [7.96, 10.529, 1.867], [7.173, 2.804, 8.855], [1.35, 2.068, 7.473], [8.17, 6.378, 3.61], [6.135, 0.378, 4.328], [3.097, 6.25, 9.166], [0.151, 8.89, 10.287], [5.273, 4.714, 7.698], [1.751, 3.732, 2.574], [6.865, 8.76, 8.504], [4.519, 4.218, 5.015], [5.481, 7.271, 10.532], [3.92, 9.09, 9.056], [10.685, 0.186, 5.825], [4.075, 1.922, 2.865], [6.806, 2.64, 6.123], [5.014, 9.565, 6.382], [9.822, 8.614, 7.577], [10.768, 5.888, 2.941], [6.753, 8.08, 1.707], [1.984, 1.527, 4.853], [2.149, 10.004, 1.087], [1.658, 0.204, 9.801], [8.252, 2.057, 0.234], [8.602, 2.077, 4.499], [0.476, 6.436, 8.696], [2.15, 4.821, 6.973], [5.799, 6.605, 5.433], [2.438, 5.628, 4.048], [8.783, 3.946, 2.209]]}}, "structure_relaxed_by_dft": {"cubic_cell_side_angstrom": 11.106, "positions_angstrom": {"La": [[9.046, 0.661, 8.545], [0.338, 3.609, 10.08], [10.996, 0.926, 2.135], [1.687, 8.373, 6.461], [5.346, 0.273, 0.117], [3.806, 9.049, 3.54], [8.312, 9.381, 4.968], [5.429, 4.526, 1.777], [8.084, 5.499, 10.09], [9.962, 4.918, 6.592]], "N": [[7.007, 9.557, 0.866], [5.399, 3.591, 6.329], [9.419, 2.726, 3.144], [9.246, 0.616, 5.05], [7.169, 1.79, 7.488], [8.321, 7.616, 2.446], [0.928, 3.681, 7.4], [1.08, 6.189, 7.048], [7.225, 1.575, 10.076], [2.869, 4.625, 5.372], [10.558, 9.722, 6.438], [2.302, 2.174, 3.306], [6.71, 7.355, 9.34], [5.345, 9.506, 8.087], [2.565, 1.706, 6.332], [3.564, 5.013, 7.999], [0.889, 4.936, 3.537], [6.157, 10.415, 5.569], [1.495, 1.677, 9.097], [3.049, 7.801, 8.442], [8.304, 9.382, 7.998], [11.023, 8.09, 8.756], [6.283, 6.71, 0.785], [4.605, 2.15, 1.324], [1.555, 5.819, 9.81], [9.519, 10.022, 2.295], [5.073, 5.629, 4.27], [7.914, 3.628, 0.791], [6.26, 4.21, 8.982], [6.859, 1.87, 4.559]], "O": [[8.81, 3.381, 8.921], [10.041, 8.39, 0.169], [9.935, 5.096, 1.75], [9.671, 6.041, 4.177], [5.092, 8.04, 5.694], [5.952, 6.017, 6.942], [1.768, 0.315, 0.336], [1.015, 3.228, 1.246], [1.402, 10.052, 2.512], [4.272, 6.144, 10.329], [7.349, 6.921, 4.901], [4.668, 3.132, 3.786], [7.645, 4.936, 3.034], [1.519, 8.825, 0.068], [0.775, 0.451, 4.668], [2.391, 7.213, 4.244], [5.735, 8.234, 2.938], [8.372, 3.337, 5.652], [9.839, 1.711, 11.052], [0.191, 10.446, 9.704], [3.71, 9.942, 1.35], [4.681, 8.709, 10.466], [10.2, 5.547, 8.926], [3.035, 4.828, 2.571], [7.101, 10.675, 3.287], [9.447, 7.283, 6.692], [3.451, 9.851, 5.987], [7.832, 0.97, 1.415], [10.981, 7.443, 2.436], [3.018, 10.457, 9.342], [4.563, 0.539, 3.666], [11.002, 1.244, 7.027]], "Si": [[9.775, 8.41, 1.823], [7.938, 10.525, 1.866], [7.189, 2.797, 8.846], [1.358, 2.05, 7.455], [8.158, 6.377, 3.608], [6.113, 0.388, 4.321], [3.087, 6.223, 9.178], [0.148, 8.869, 10.267], [5.26, 4.687, 7.698], [1.737, 3.736, 2.562], [6.846, 8.739, 8.498], [4.518, 4.208, 5.006], [5.475, 7.243, 10.516], [3.912, 9.068, 9.054], [10.659, 0.187, 5.804], [4.054, 1.93, 2.856], [6.806, 2.636, 6.108], [5.004, 9.57, 6.387], [9.802, 8.598, 7.548], [10.766, 5.897, 2.925], [6.753, 8.075, 1.689], [2.006, 1.513, 4.852], [2.13, 9.977, 1.098], [1.648, 0.208, 9.794], [8.238, 2.049, 0.238], [8.594, 2.084, 4.474], [0.476, 6.427, 8.68], [2.156, 4.803, 6.961], [5.789, 6.597, 5.424], [2.453, 5.619, 4.039], [8.773, 3.961, 2.197]]}}, "run_times": ["melt and quench on the learned potential PET-MAD-S 1.6 (with VASP's single points, to correct its pressure), 6 runs (98 to 103 atoms): 7,212 to 9,816 s each on 4 vCPUs (AMD EPYC).", "r²SCAN+rVV10 relaxation in VASP, 6 runs (98 to 103 atoms): 271 to 1,321 s each on 16 vCPUs (AMD EPYC, Intel Xeon).", "r²SCAN response to a field in VASP, 4 runs (98 to 103 atoms): 1,676 to 3,216 s each on 16 vCPUs (AMD EPYC, Intel Xeon).", "r²SCAN+rVV10 force constants in VASP, 4 runs (98 to 103 atoms): 566 to 1,029 s each on 16 vCPUs (AMD EPYC).", "r²SCAN+rVV10 elastic constants in VASP, 6 runs (98 to 103 atoms): 968 to 1,828 s each on 16 vCPUs (AMD EPYC, Intel Xeon).", "HSE06 levels in VASP, 4 runs (98 to 103 atoms): 188 to 272 s each on 16 vCPUs (AMD EPYC, Intel Xeon).", "r²SCAN optical spectrum in VASP, 4 runs (98 to 103 atoms): 572 to 722 s each on 16 vCPUs (AMD EPYC, Intel Xeon)."]}